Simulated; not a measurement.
{"material": "bilayer V₂NiSe₄", "family": "van der Waals bilayers", "design": {"layer": "V2NiSe4"}, "joint": "bilayer V₂NiSe₄", "method": "Two layers in vacuum, at 0 K, with their atoms and lattice relaxed in r²SCAN+rVV10 (PAW, 500 eV, and 700 eV for the lattice). They are also pressed up to 1.2 Å closer and relaxed again, and the lower minimum is kept. Stiffnesses are those between the layers' centres of mass, with each plane of atoms free to move as a whole, and that for shear is the mean of two directions. The parted layers keep the joint's lattice. Where a crystal has two unlike gaps that alternate, only one is calculated. What is given for one layer is the bottom one's, and the top one may differ. A gap under 0.05 eV is given as 0. None is given unless r²SCAN+rVV10's runs agree in each atom's moment and in the direct gap at the zone's centre, and HSE06 keeps the atoms' spins. The starting order of the spins was picked from collinear starts in one layer, in its own cell, by single points in r²SCAN+rVV10. It needn't be the lowest, or the real crystal's. Another order replaces parallel spins, and a larger cell the layer's own, only if it is over 10 meV lower for each magnetic atom. No other spin state of the atoms, noncollinear order, order between the layers, stacking or charge-density wave is sought. The band gaps weren't checked against measurements.", "check_against_measurements": {"summary": "Against the shear modes of few-layer graphene, hBN and 18 stacks of chalcogenides, measured by Raman scattering or pump and probe, the mean shear stiffness was 38% off in a change between two of them, and it met the check's bar only without Bi₂Te₃ (Zhao et al., 2014), which had been set aside beforehand. It was too low in every case, and by 26 to 62% in the tellurides, among them MnBi₂Te₄ (Bartram et al., 2022), the only magnet or ternary, and one crystal's softer direction was threefold off (Froehlicher et al., 2017). Against breathing modes the normal stiffness was too low in 17 of 20 crystals, and most of its error is from Bi₂Te₃ and MnBi₂Te₄, whose measurements others contradict. The gap was 0.15 Å wider on average than 26 bulk crystals' (Crystallography Open Database), or 0.08 Å without the four whose outermost atoms are pnictogens. The work of separation missed its bar, and at 0.19 J/m² off in a change did no better than predicting none.", "properties": {"shear stiffness": {"bar": "met", "least_change_taken_as_resolved": "40%"}, "normal stiffness": {"bar": "missed, with an error in a change of 76% on all 20 crystals, against a bar of 28%, and 104% for predicting no change", "least_change_taken_as_resolved": "80%"}, "gap between the layers": {"bar": "missed, with an error in a change of 0.33 Å, against a bar of 0.15, and 0.64 for predicting no change", "least_change_taken_as_resolved": "0.35 Å"}}, "failed": {"work of separation": "an error in a change of 0.19 J/m², against a bar of 0.10 and 0.19 for predicting no change"}}, "caution": "Some of these results are doubtful; see the notes after them.", "start": "The layers began as they lie in a library's structure of the crystal, which a learned potential had relaxed, or had left as listed if it hardly moved it. Their gap began at 3.08 Å. Once relaxed, they were pressed 1.2 Å closer and relaxed again, which led to the same energy, within 0.002 J/m².", "spins": "Each layer of the joint began with 1 of its 3 magnetic atoms reversed. In the relaxed bilayer the magnetic atoms' moments, by Hirshfeld's division, have sizes of 1.76 μB on V, and 1.15 μB on Ni. The cell's net moment is 4.00 μB.", "k_mesh": [17, 17], "values": {"normal_stiffness_GPa_per_nm": 61.5, "breathing_mode_per_cm": 22.2, "breathing_mode_share_of_rigid_motion": 0.99, "shear_stiffness_GPa_per_nm": 18.2, "shear_modes_per_cm": [12.1, 12.1], "gap_between_outermost_nuclei_angstrom": 3.038, "nearest_atoms": "Se–Se", "nearest_distance_angstrom": 3.69, "work_of_separation_J_per_m2": 0.382, "rigid_pull_angstrom_and_J_per_m2": [[-0.3625, 0.0712], [-0.1825, 0.015], [-0.0025, 0.0], [0.1775, 0.0098], [0.3575, 0.0332], [0.5375, 0.0631], [0.7175, 0.0949], [0.8975, 0.126], [1.0775, 0.1548]], "one_layer_as_it_lies_in_the_joint": {"method": "HSE06 without spin–orbit coupling", "band_gap_eV": 1.35}, "bilayer": {"method": "HSE06 without spin–orbit coupling", "band_gap_eV": 1.31}}, "structure_before_relaxing": {"lattice_angstrom": [[3.4994, 0.0, 0.0], [-1.7579, 3.0353, 0.0], [0.0, 0.0, 37.8]], "symbols": ["V", "Se", "Ni", "Se", "Se", "V", "Se", "V", "Se", "Ni", "Se", "Se", "V", "Se"], "positions_angstrom": [[0.027, 0.015, 15.872], [0.01, 2.033, 14.32], [0.0, 0.0, 12.907], [1.78, 1.031, 17.361], [1.731, 1.003, 11.493], [1.715, 3.02, 9.941], [-0.039, 2.004, 8.452], [0.206, 0.119, 27.859], [0.19, 2.137, 26.307], [0.18, 0.104, 24.893], [1.96, 1.135, 29.348], [1.911, 1.107, 23.48], [0.153, 0.089, 21.928], [0.141, 2.108, 20.439]], "layer": [0, 0, 0, 0, 0, 0, 0, 1, 1, 1, 1, 1, 1, 1], "starting_moments_muB": [2.0, 0.0, -1.5, 0.0, 0.0, 2.0, 0.0, 2.0, 0.0, -1.5, 0.0, 0.0, 2.0, 0.0]}, "structure": {"lattice_angstrom": [[3.6227, 0.0053, 0.0], [-1.8153, 3.1344, 0.0], [0.0, 0.0, 34.56]], "symbols": ["V", "Se", "Ni", "Se", "Se", "V", "Se", "V", "Se", "Ni", "Se", "Se", "V", "Se"], "positions_angstrom": [[0.092, 0.053, 14.421], [0.087, 2.144, 12.794], [0.089, 0.052, 11.418], [1.901, 1.101, 15.762], [1.899, 1.1, 10.046], [1.895, 3.19, 8.416], [0.085, 2.142, 7.075], [0.098, 0.057, 26.147], [0.095, 2.148, 24.516], [0.097, 0.056, 23.144], [1.908, 1.105, 27.487], [1.906, 1.104, 21.769], [0.095, 0.055, 20.142], [0.093, 2.146, 18.8]], "layer": [0, 0, 0, 0, 0, 0, 0, 1, 1, 1, 1, 1, 1, 1], "moments_muB": [1.76, -0.13, -1.15, -0.06, -0.13, 1.76, -0.06, 1.76, -0.13, -1.15, -0.06, -0.13, 1.76, -0.06]}, "notes_on_the_results": {"warnings": ["The band gaps are those of this static order of the spins, and the bilayer's can depend strongly on the order between its layers. r²SCAN and HSE06 can give ordered moments, and with them a gap, to a crystal that is really a metal. Here r²SCAN+rVV10 itself has a gap of only 0.21 eV, and HSE06 opens the rest."]}, "run_times": ["r²SCAN+rVV10 relaxation of the lattice in the DFT code, 2 runs (14 atoms): 356 to 569 s each on 32 vCPUs (Intel Xeon).", "r²SCAN+rVV10 relaxation, 3 runs (7 to 14 atoms): 38 to 43 s each on 32 vCPUs (AMD EPYC, Intel Xeon).", "r²SCAN+rVV10 single points, 90 runs (14 atoms): 17 to 308 s each on 32 vCPUs (AMD EPYC, Intel Xeon).", "r²SCAN+rVV10 and HSE06 band edges (7 atoms): 580 s on 16 vCPUs (Intel Xeon).", "r²SCAN+rVV10 and HSE06 band edges (14 atoms): 159 s on 32 vCPUs (Intel Xeon)."]}